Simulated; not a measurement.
{"formula": "Mg2Au5Zn", "space_group": "Pbam", "property": "plasma frequency and Fermi velocity", "method": {"name": "r²SCAN", "program": "The DFT code and BoltzTraP2 26.3.1", "known_error": "In our tests on 28 metals, its plasma frequencies missed the measured ones by 13% in the median and were mostly too high, most of all in the magnets Fe and FeSn, at 1.7 and 2.6 times the measured."}, "notes": ["BoltzTraP2 interpolated the bands from 2373 irreducible k-points. The sums over the Fermi surface are at 300 K, without spin–orbit coupling. The plasma frequency is Drude's, unscreened. All electrons are taken to have one mean free path λ, which isn't calculated. Correlations that make electrons heavier are left out."], "values": {"plasma_frequency_eV": 7.06, "rms_fermi_velocity_1e5_m_per_s": 11.0, "resistivity_times_mean_free_path_1e-16_ohm_m2": 11.4, "lowest_plasma_frequency_eV": 6.86, "highest_plasma_frequency_eV": 7.38, "resistivity_times_mean_free_path_along_best_axis_1e-16_ohm_m2": 10.7, "resistivity_times_mean_free_path_along_worst_axis_1e-16_ohm_m2": 12.0}, "structure": {"cell": {"a": 5.653, "b": 11.246, "c": 4.259}, "sites": [["Mg", "4g", 0.192, 0.1392, 0], ["Au", "2b", 0, 0, 0.5], ["Au", "4g", 0.1934, 0.3954, 0], ["Au", "4h", 0.0508, 0.7423, 0.5], ["Zn", "2d", 0, 0.5, 0.5]], "relaxed_in": "r²SCAN", "starting_structure": "a calculated one from the Alexandria database"}, "ground_state": {"method": "r²SCAN", "program": "dft", "energy_above_hull_meV_per_atom": 5, "magnetic_order": "none"}, "notes_on_the_results": {"notes": ["The plasma frequency is 7.38 eV along c, 6.93 along b and 6.86 along a, with a root mean square of 7.06. On their own k-mesh, these sums have 0.26 states per eV and atom at the Fermi level.", "The resistivity times λ is 10.7 × 10⁻¹⁶ Ω m² along c, 11.7 along a and 12.0 along b, with a harmonic mean of 11.4."]}, "run_times": {"this_property": ["r²SCAN single point with band energies, 12 runs (16 atoms, 180 k-points): from 13 s (bands at 56 k-points) to 63 s (bands at 791 k-points) on 16 vCPUs, summing to 8.1 min.", "BoltzTraP2, band interpolation and Boltzmann transport, 5 runs (16 atoms, 8 bands): from 15 s (56 irreducible k-points) to 44 s (2,373 irreducible k-points) on 4 vCPUs (AMD EPYC), summing to 2.0 min.", "Together these used 2.3 vCPU-hours."]}}